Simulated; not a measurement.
{"series": "A molecule breaks one of its bonds on a bare surface (the surface: bare Ir(111))", "what_changes": "the etchant", "about": "These values are gathered from the members' own records, and the series may have further members that aren't given here. A pair of members is compared in the methods that have both. The methods disagree on it if two put it in opposite orders, each by more than any stated margin, and it's otherwise too close to tell if one is within that margin. Signs are counted likewise. A percentage is null where the mean size is within the margin. Agreement between methods doesn't show that they're right.", "quantities": [{"quantity": "the barrier from the lowest earlier minimum on the surface to the saddle, in eV", "methods_and_checks": ["Plane-wave PAW DFT on slabs in the DFT code, with no zero-point terms. A learned potential proposed the structures, r²SCAN+rVV10 converged them, and any other method is a single point on those. This sort of step hasn't been checked against measurements. Where 17 saddles from the same search were set against experiments, mostly for small molecules on silicon and metals, r²SCAN+rVV10's energy from the gas was off by 0.38 eV on average (70% of their mean size), and too low in 16. In a related check of 14 measured bonds of H, O, Cl and I atoms to metals, r²SCAN+rVV10 overbound by a mean 12% (28% in the four with a halogen), where RPBE erred by 5%. RPBE has no dispersion term, so can put a state that dispersion binds, as it does a large adsorbed molecule, far too high. The methods' agreement is therefore also counted without it."], "members": [{"member": "CCl₄", "note": "Its own record lists a doubt. Its path leads to CCl (on 1 Ir) + Cl (on 1 Ir) + 2 Cl (each on 3 Ir), in a form 1.67 eV above the lowest product found in r²SCAN+rVV10. The barrier to that one wasn't calculated.", "r²SCAN+rVV10": 0.16, "rev-vdW-DF2": 0.17, "RPBE": 0.14}, {"member": "CF₄", "r²SCAN+rVV10": 2.15, "rev-vdW-DF2": 2.09, "RPBE": 2.21}, {"member": "CHF₃", "note": "Its own record lists a doubt.", "r²SCAN+rVV10": 1.91, "rev-vdW-DF2": 1.84, "RPBE": 2.14}, {"member": "CH₃Cl", "note": "Its own record lists a doubt.", "r²SCAN+rVV10": 1.27, "rev-vdW-DF2": 1.21, "RPBE": 1.38}, {"member": "CH₃F", "note": "No path was found."}, {"member": "ClF₃", "note": "A path with no barrier was found."}, {"member": "Cl₂", "note": "A path with no barrier was found."}, {"member": "HBr", "note": "A path with no barrier was found."}, {"member": "HCl", "r²SCAN+rVV10": 0.04, "rev-vdW-DF2": 0.03, "RPBE": 0.07}, {"member": "HF", "rev-vdW-DF2": 0.54, "RPBE": 0.7}, {"member": "NF₃", "r²SCAN+rVV10": 0.1, "rev-vdW-DF2": 0.03, "RPBE": 0.06}, {"member": "O₂", "note": "Its path leads to O (on 1 Ir) + O (on 3 Ir), in a form 1.31 eV above the lowest product found in r²SCAN+rVV10. The barrier to that one wasn't calculated.", "r²SCAN+rVV10": 0.14, "rev-vdW-DF2": 0.1, "RPBE": 0.19}, {"member": "O₃", "note": "A path with no barrier was found."}, {"member": "SF₆", "note": "Its own record lists a doubt.", "rev-vdW-DF2": 0.55, "RPBE": 0.9}, {"member": "XeF₂", "note": "A path with no barrier was found."}]}, {"quantity": "the largest rise on the whole way from the reactants to the products, any desorption included, in eV", "methods_and_checks": ["Plane-wave PAW DFT on slabs in the DFT code, with no zero-point terms. A learned potential proposed the structures, r²SCAN+rVV10 converged them, and any other method is a single point on those. This sort of step hasn't been checked against measurements. Where 17 saddles from the same search were set against experiments, mostly for small molecules on silicon and metals, r²SCAN+rVV10's energy from the gas was off by 0.38 eV on average (70% of their mean size), and too low in 16. In a related check of 14 measured bonds of H, O, Cl and I atoms to metals, r²SCAN+rVV10 overbound by a mean 12% (28% in the four with a halogen), where RPBE erred by 5%. RPBE has no dispersion term, so can put a state that dispersion binds, as it does a large adsorbed molecule, far too high. The methods' agreement is therefore also counted without it."], "members": [{"member": "CCl₄", "note": "Its own record lists a doubt. Its path leads to CCl (on 1 Ir) + Cl (on 1 Ir) + 2 Cl (each on 3 Ir), in a form 1.67 eV above the lowest product found in r²SCAN+rVV10. The barrier to that one wasn't calculated.", "r²SCAN+rVV10": 0.16, "rev-vdW-DF2": 0.17, "RPBE": 1.06}, {"member": "CF₄", "r²SCAN+rVV10": 2.15, "rev-vdW-DF2": 2.09, "RPBE": 2.39}, {"member": "CHF₃", "note": "Its own record lists a doubt.", "r²SCAN+rVV10": 1.91, "rev-vdW-DF2": 1.84, "RPBE": 2.33}, {"member": "CH₃Cl", "note": "Its own record lists a doubt.", "r²SCAN+rVV10": 1.27, "rev-vdW-DF2": 1.21, "RPBE": 1.58}, {"member": "CH₃F", "note": "No path was found."}, {"member": "ClF₃", "note": "No saddle was found. Its own record lists a doubt.", "r²SCAN+rVV10": 0.0}, {"member": "Cl₂", "note": "No saddle was found.", "r²SCAN+rVV10": 0.0}, {"member": "HBr", "note": "No saddle was found.", "r²SCAN+rVV10": 0.0}, {"member": "HCl", "r²SCAN+rVV10": 0.04, "rev-vdW-DF2": 0.03, "RPBE": 0.34}, {"member": "HF", "rev-vdW-DF2": 0.54, "RPBE": 0.81}, {"member": "NF₃", "r²SCAN+rVV10": 0.1, "rev-vdW-DF2": 0.03, "RPBE": 0.55}, {"member": "O₂", "note": "Its path leads to O (on 1 Ir) + O (on 3 Ir), in a form 1.31 eV above the lowest product found in r²SCAN+rVV10. The barrier to that one wasn't calculated.", "r²SCAN+rVV10": 0.14, "rev-vdW-DF2": 0.1, "RPBE": 0.19}, {"member": "O₃", "note": "No saddle was found. Its own record lists a doubt.", "r²SCAN+rVV10": 0.0}, {"member": "SF₆", "note": "Its own record lists a doubt.", "rev-vdW-DF2": 0.55, "RPBE": 1.09}, {"member": "XeF₂", "note": "No saddle was found.", "r²SCAN+rVV10": 0.0}]}, {"quantity": "the saddle's energy from the gas, in eV", "methods_and_checks": ["Plane-wave PAW DFT on slabs in the DFT code, with no zero-point terms. A learned potential proposed the structures, r²SCAN+rVV10 converged them, and any other method is a single point on those. This sort of step hasn't been checked against measurements. Where 17 saddles from the same search were set against experiments, mostly for small molecules on silicon and metals, r²SCAN+rVV10's energy from the gas was off by 0.38 eV on average (70% of their mean size), and too low in 16. In a related check of 14 measured bonds of H, O, Cl and I atoms to metals, r²SCAN+rVV10 overbound by a mean 12% (28% in the four with a halogen), where RPBE erred by 5%. RPBE has no dispersion term, so can put a state that dispersion binds, as it does a large adsorbed molecule, far too high. The methods' agreement is therefore also counted without it."], "members": [{"member": "CCl₄", "note": "Its own record lists a doubt. Its path leads to CCl (on 1 Ir) + Cl (on 1 Ir) + 2 Cl (each on 3 Ir), in a form 1.67 eV above the lowest product found in r²SCAN+rVV10. The barrier to that one wasn't calculated.", "r²SCAN+rVV10": -0.75, "rev-vdW-DF2": -0.37, "RPBE": 1.06}, {"member": "CF₄", "r²SCAN+rVV10": 1.89, "rev-vdW-DF2": 1.95, "RPBE": 2.39}, {"member": "CHF₃", "note": "Its own record lists a doubt.", "r²SCAN+rVV10": 1.63, "rev-vdW-DF2": 1.68, "RPBE": 2.33}, {"member": "CH₃Cl", "note": "Its own record lists a doubt.", "rev-vdW-DF2": 0.69, "RPBE": 1.58}, {"member": "CH₃F", "note": "No path was found."}, {"member": "ClF₃", "note": "A path with no barrier was found."}, {"member": "Cl₂", "note": "A path with no barrier was found."}, {"member": "HBr", "note": "A path with no barrier was found."}, {"member": "HCl", "r²SCAN+rVV10": -0.3, "rev-vdW-DF2": -0.19, "RPBE": 0.34}, {"member": "HF", "r²SCAN+rVV10": 0.3, "rev-vdW-DF2": 0.41, "RPBE": 0.81}, {"member": "NF₃", "r²SCAN+rVV10": -0.38, "rev-vdW-DF2": -0.22, "RPBE": 0.55}, {"member": "O₂", "note": "Its path leads to O (on 1 Ir) + O (on 3 Ir), in a form 1.31 eV above the lowest product found in r²SCAN+rVV10. The barrier to that one wasn't calculated.", "r²SCAN+rVV10": -1.22, "rev-vdW-DF2": -1.33, "RPBE": -0.51}, {"member": "O₃", "note": "A path with no barrier was found."}, {"member": "SF₆", "note": "Its own record lists a doubt.", "rev-vdW-DF2": 0.37, "RPBE": 1.09}, {"member": "XeF₂", "note": "A path with no barrier was found."}]}, {"quantity": "the adsorption energy, in eV", "methods_and_checks": ["Plane-wave PAW DFT on slabs in the DFT code, with no zero-point terms. A learned potential proposed the structures, r²SCAN+rVV10 converged them, and any other method is a single point on those. This sort of step hasn't been checked against measurements. Where 17 saddles from the same search were set against experiments, mostly for small molecules on silicon and metals, r²SCAN+rVV10's energy from the gas was off by 0.38 eV on average (70% of their mean size), and too low in 16. In a related check of 14 measured bonds of H, O, Cl and I atoms to metals, r²SCAN+rVV10 overbound by a mean 12% (28% in the four with a halogen), where RPBE erred by 5%. RPBE has no dispersion term, so can put a state that dispersion binds, as it does a large adsorbed molecule, far too high. The methods' agreement is therefore also counted without it."], "members": [{"member": "CCl₄", "note": "Its own record lists a doubt.", "r²SCAN+rVV10": -0.91, "rev-vdW-DF2": -0.55, "RPBE": 0.93}, {"member": "CF₄", "r²SCAN+rVV10": -0.26, "rev-vdW-DF2": -0.14, "RPBE": 0.18}, {"member": "CHF₃", "note": "Its own record lists a doubt.", "r²SCAN+rVV10": -0.28, "rev-vdW-DF2": -0.16, "RPBE": 0.19}, {"member": "CH₃Cl", "note": "Its own record lists a doubt.", "r²SCAN+rVV10": -0.68, "rev-vdW-DF2": -0.51, "RPBE": 0.2}, {"member": "CH₃F", "r²SCAN+rVV10": -0.34, "rev-vdW-DF2": -0.2, "RPBE": 0.23}, {"member": "HCl", "r²SCAN+rVV10": -0.34, "rev-vdW-DF2": -0.22, "RPBE": 0.27}, {"member": "HF", "r²SCAN+rVV10": -0.23, "rev-vdW-DF2": -0.13, "RPBE": 0.11}, {"member": "NF₃", "r²SCAN+rVV10": -0.49, "rev-vdW-DF2": -0.25, "RPBE": 0.48}, {"member": "O₂", "r²SCAN+rVV10": -1.37, "rev-vdW-DF2": -1.43, "RPBE": -0.71}, {"member": "O₃", "note": "Its own record lists a doubt.", "r²SCAN+rVV10": -2.9, "rev-vdW-DF2": -2.47, "RPBE": -1.5}, {"member": "SF₆", "note": "Its own record lists a doubt.", "rev-vdW-DF2": -0.19, "RPBE": 0.19}]}, {"quantity": "the reaction energy, in eV", "methods_and_checks": ["Plane-wave PAW DFT on slabs in the DFT code, with no zero-point terms. A learned potential proposed the structures, r²SCAN+rVV10 converged them, and any other method is a single point on those. This sort of step hasn't been checked against measurements. Where 17 saddles from the same search were set against experiments, mostly for small molecules on silicon and metals, r²SCAN+rVV10's energy from the gas was off by 0.38 eV on average (70% of their mean size), and too low in 16. In a related check of 14 measured bonds of H, O, Cl and I atoms to metals, r²SCAN+rVV10 overbound by a mean 12% (28% in the four with a halogen), where RPBE erred by 5%. RPBE has no dispersion term, so can put a state that dispersion binds, as it does a large adsorbed molecule, far too high. The methods' agreement is therefore also counted without it. A member's note names its product. In a plain one just one of the gas's bonds has parted, no halogen has taken the site of one of the surface's anions, and no two of those have bonded. A product that has reacted further can lie far lower, and so doesn't compare with plain ones."], "members": [{"member": "CCl₄", "note": "Its own record lists a doubt. The value isn't for a plain product, since three of the gas's bonds have parted. Its path ends as CCl (on 1 Ir) + Cl (on 1 Ir) + 2 Cl (each on 3 Ir). It's to the lowest product found, which is at another bond or site than the path. The path's own is -3.99 eV in r²SCAN+rVV10. The lowest product found with the same fragments as the path's end is CCl (on 3 Ir) + 3 Cl (each on 3 Ir). The lowest product found with just one bond parted gives -1.08 eV in r²SCAN+rVV10, but has a poor site or pose, and from a better one its fragments parted further as DFT relaxed them. DFT also met a product that has parted less than the one given, CCl₂ + 2 Cl, for a reaction energy of -3.78 eV in r²SCAN+rVV10.", "r²SCAN+rVV10": -5.66, "rev-vdW-DF2": -4.8, "RPBE": -2.98}, {"member": "CF₄", "note": "Its path ends as CF₃ (on 1 Ir) + F (on 1 Ir).", "r²SCAN+rVV10": -0.3, "rev-vdW-DF2": -0.08, "RPBE": 0.72}, {"member": "CHF₃", "note": "Its own record lists a doubt. Its path ends as CHF₂ (on 1 Ir) + F (on 1 Ir). It's to the lowest product found, which is at another bond or site than the path. The path's own is -0.17 eV in r²SCAN+rVV10. The lowest product found with no other bond of the gas parted is another form of CHF₂ (on 1 Ir) + F (on 1 Ir).", "rev-vdW-DF2": -0.14, "RPBE": 0.61}, {"member": "CH₃Cl", "note": "Its own record lists a doubt. Its path ends as CH₃ (on 1 Ir) + Cl (on 3 Ir).", "r²SCAN+rVV10": -1.65, "rev-vdW-DF2": -1.34, "RPBE": -0.4}, {"member": "CH₃F", "note": "It ends as CH₃ (on 1 Ir) + F (on 1 Ir).", "rev-vdW-DF2": -0.54, "RPBE": 0.11}, {"member": "ClF₃", "note": "Its own record lists a doubt. The value isn't for a plain product, since three of the gas's bonds have parted. A separate search gave no usable product with just one of the gas's bonds parted. Its path ends as Cl (on 3 Ir) + 3 F (each on 1 Ir). It's to the lowest product found, which is at another bond or site than the path. The path's own is -7.31 eV in r²SCAN+rVV10. The lowest product found with the same fragments as the path's end is another form of Cl (on 3 Ir) + 3 F (each on 1 Ir).", "r²SCAN+rVV10": -7.5, "rev-vdW-DF2": -6.62, "RPBE": -5.52}, {"member": "Cl₂", "note": "Its path ends as Cl (on 1 Ir) + Cl (on 3 Ir). It's to the lowest product found, which is at another bond or site than the path. The path's own is -3.67 eV in r²SCAN+rVV10. The lowest product found is 2 Cl (each on 3 Ir).", "r²SCAN+rVV10": -3.85, "rev-vdW-DF2": -3.3, "RPBE": -2.24}, {"member": "HBr", "note": "Its path ends as Br (on 3 Ir) + H (on 1 Ir). It's to the lowest product found, which is at another bond or site than the path. The path's own is -1.86 eV in r²SCAN+rVV10. The lowest product found is another form of Br (on 3 Ir) + H (on 1 Ir).", "r²SCAN+rVV10": -2.02, "rev-vdW-DF2": -1.7, "RPBE": -0.98}, {"member": "HCl", "note": "Its path ends as Cl (on 1 Ir) + H (on 1 Ir). It's to the lowest product found, which is at another bond or site than the path. The path's own is -1.21 eV in r²SCAN+rVV10. The lowest product found is Cl (on 3 Ir) + H (on 1 Ir).", "r²SCAN+rVV10": -1.55, "rev-vdW-DF2": -1.27, "RPBE": -0.56}, {"member": "HF", "note": "Its path ends as F (on 1 Ir) + H (on 1 Ir).", "rev-vdW-DF2": -0.12, "RPBE": 0.27}, {"member": "NF₃", "note": "Its path ends as F (on 1 Ir) + NF₂ (on 1 Ir). It's to the lowest product found, which is at another bond or site than the path. The path's own is -2.14 eV in r²SCAN+rVV10. The lowest product found with no other bond of the gas parted is F (on 1 Ir) + NF₂ (on 2 Ir).", "r²SCAN+rVV10": -2.43, "rev-vdW-DF2": -2.09, "RPBE": -1.18}, {"member": "O₂", "note": "Its path ends as O (on 1 Ir) + O (on 3 Ir). It's to the lowest product found, which is at another bond or site than the path. The path's own is -2.57 eV in r²SCAN+rVV10. The lowest product found is 2 O (each on 3 Ir).", "r²SCAN+rVV10": -3.87, "rev-vdW-DF2": -3.7, "RPBE": -2.78}, {"member": "O₃", "note": "Its own record lists a doubt. Its path ends as O (on 1 Ir) + O₂ (on 2 Ir). It's to the lowest product found, which is at another bond or site than the path. The path's own is -3.96 eV in r²SCAN+rVV10. The lowest product found with no other bond of the gas parted is O (on 3 Ir) + O₂ (on 2 Ir).", "r²SCAN+rVV10": -5.14, "rev-vdW-DF2": -4.61, "RPBE": -3.58}, {"member": "SF₆", "note": "Its own record lists a doubt. The value isn't for a plain product, since three of the gas's bonds have parted. A separate search gave no usable product with just one of the gas's bonds parted. Its path ends as 3 F (each on 1 Ir) + SF₃ (near the surface, with no covalent bond to it), where the SF₃ is held as a cation, with a Bader charge of +0.7. It's to the lowest product found, which is at another bond or site than the path. The path's own is -1.42 eV in r²SCAN+rVV10. r²SCAN+rVV10 chose that product, and in RPBE the record's other one is lower. The lowest product found with the same fragments as the path's end is 3 F (each on 1 Ir) + SF₃ (on 1 Ir). DFT also met a lower product, in which more of the gas's bonds have parted, for a reaction energy of -2.07 eV in r²SCAN+rVV10.", "r²SCAN+rVV10": -1.85, "rev-vdW-DF2": -1.58, "RPBE": -0.52}, {"member": "XeF₂", "note": "Its path ends as F (on 1 Ir) + XeF (on 1 Ir).", "r²SCAN+rVV10": -1.87, "rev-vdW-DF2": -1.56, "RPBE": -0.88}]}]}